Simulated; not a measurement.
{"formula": "Rb2Se5", "space_group": "P2_12_12_1", "property": "surface energy and band edges", "of": {"face": "(0 0 1)", "termination": "Rb, with Se at 0.10 Å beneath it as cut"}, "method": {"name": "r²SCAN+rVV10 on a slab, with HSE06 for the band edges that are marked so", "program": "dft", "known_error": "In our tests on ten faces, ionisation energies were on average 0.4 eV off in HSE06 and 0.8 in r²SCAN, and up to 1.1 and 1.7 too low (MgO), and seven faces' affinities 0.3 and 0.4 eV off on average, and up to 0.9 and 1.2; the surface energy is untested."}, "notes": ["The cut breaks 24.7 Rb–Se (3.52 to 3.74 Å) bonds per nm², for the two new faces together.", "The slab is bare and stoichiometric. A learned potential (PET-OMat) chose its cut and starting positions, from which r²SCAN+rVV10 relaxed it, with its middle held. A reconstruction may have been missed."], "caution": "The crystal's structure or ground state is in some doubt; see the notes after the results.", "values": {"surface_energy_J_per_m2": 0.3, "ionisation_energy_eV": 3.77, "electron_affinity_eV": 2.69, "ionisation_energy_hse06_eV": 4.11, "electron_affinity_hse06_eV": 2.46, "gap_at_face_eV": 1.08, "tensile_surface_stress_averaged_over_directions_N_per_m": 0.2, "outer_atoms_move_out_from_slab_middle_A": {"Rb": -0.13}}, "structure": {"cell": {"a": 6.813, "b": 7.134, "c": 18.022}, "sites": [["Rb", "4a", 0.0895, 0.2448, 0.1595], ["Rb", "4a", 0.1143, 0.4152, 0.5101], ["Se", "4a", 0.0371, 0.624, 0.7958], ["Se", "4a", 0.0742, 0.747, 0.163], ["Se", "4a", 0.0781, 0.361, 0.8752], ["Se", "4a", 0.0975, 0.9212, 0.5158], ["Se", "4a", 0.2476, 0.8587, 0.8473]], "relaxed_in": "r²SCAN+rVV10", "starting_structure": "a measured one from the Crystallography Open Database", "slab": {"atoms": 56, "thickness_A": 36.0, "surface_cell": {"a": 6.81, "b": 7.13, "gamma": 90.0}}}, "ground_state": {"method": "r²SCAN+rVV10", "program": "dft", "energy_above_hull_meV_per_atom": 0, "magnetic_order": "none"}, "notes_on_the_results": {"notes": ["Another cut of this face gives 0.23 J/m².", "The remaining notes are on the crystal's structure and ground state.", "At its size, the gap in r²SCAN+rVV10 is typically 20 to 40% too narrow, by our tests, and can be under half the real one."]}, "run_times": {"this_property": ["The learned potential PET-OMat, first guess at the structure, which DFT may not use (28 atoms): 15 s on 4 vCPUs (Intel Xeon).", "The learned potential PET-OMat, screening and relaxations of candidate slabs, 3 runs (at most 128 atoms): from 2.6 min (1 face) to 9.7 min (13 faces) on 16 vCPUs, summing to 15 min.", "r²SCAN+rVV10 relaxation in a fixed cell, 7 runs (cell with vacuum): from 30 s (28 atoms, 9 k-points, 8 steps) to 3.1 min (56 atoms, 3 k-points, 23 steps) on 16 vCPUs, summing to 11 min.", "r²SCAN+rVV10 relaxation in a fixed cell (56 atoms, 3 k-points, cell with vacuum, 12 steps): 6.0 min on 4 vCPUs (Intel Xeon 6975P-C).", "r²SCAN+rVV10 relaxation in a fixed cell (56 atoms, 3 k-points, cell with vacuum, 9 steps): 6 s on one H100 GPU.", "r²SCAN+rVV10 single point, 9 runs (cell with vacuum): from 14 s (28 atoms, 9 k-points) to 3.0 min (84 atoms, 8 k-points) on 16 vCPUs, summing to 8.1 min.", "r²SCAN+rVV10 single point, 7 runs: from 43 s (28 atoms, 18 k-points) to 5.4 min (56 atoms, 6 k-points, cell with vacuum) on 4 vCPUs, summing to 13 min.", "r²SCAN+rVV10 single point with band energies, 5 runs: from 23 s (28 atoms, 18 k-points, bands at 1 k-point) to 7.2 min (84 atoms, 8 k-points, bands at 10 k-points, cell with vacuum) on 16 vCPUs (Intel Xeon), summing to 18 min.", "r²SCAN+rVV10 single point with band energies (28 atoms, 12 k-points, bands at 1 k-point): 52 s on 4 vCPUs (Intel Xeon).", "HSE06 single point with band energies (28 atoms, 12 k-points, bands at 4 k-points): 3.5 min on 32 vCPUs (Intel Xeon).", "HSE06 single point, 4 runs (cell with vacuum): from 37 s (28 atoms, 4 k-points) to 5.4 min (56 atoms, 3 k-points) on 16 vCPUs, summing to 8.8 min.", "Together these used 20 vCPU-hours and 6 s of an H100.", "These runs were for 5 cuts of its faces together."]}}